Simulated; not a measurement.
{"formula": "PrAu2In", "space_group": "Fm-3m", "property": "surface energy and work function", "of": {"face": "(1 0 0)", "termination": "half a plane of Au, with PrIn at 1.78 Å beneath it as cut"}, "method": {"name": "r²SCAN on a slab", "program": "our DFT code", "known_error": "In our r²SCAN tests, work functions were 0.2 eV too low on average and up to 0.7 (37 faces of 16 crystals), and five elements' mean surface energies within 21% of measurement; compounds' are untested."}, "notes": ["The surface stress is rough: in our test on one face of a metal, it went from 0.8 to 1.9 N/m with the mesh and the thickness.", "The cut leaves half of one plane on each side, and a face that ends in a whole plane can have very different values.", "The cut breaks 23.6 Au–Au (3.56 Å), 15.7 Au–In (3.09 Å), 15.7 Pr–Au (3.09 Å) and 7.9 Pr–In (3.56 Å) bonds per nm², for the two new faces together.", "The slab is bare and stoichiometric. A learned potential (PET-OMat) chose its cut and starting positions, from which r²SCAN relaxed it. A reconstruction may have been missed, and no other thickness was tried.", "The values leave out spin–orbit coupling.", "The remaining notes are on the crystal's structure and ground state.", "Pr is calculated as trivalent, with its 4f electrons held in the core, so their moment and levels are left out. Its PAW file is pslibrary's, regenerated with an added f projector that was set by agreement with VASP.", "The ground state's values with spin–orbit coupling are our DFT code's without it, plus the changes that VASP finds in r²SCAN, since our DFT code can't add it with our PAW files that hold 4f electrons in the core."], "values": {"surface_energy_J_per_m2": 1.09, "work_function_eV": 4.21, "tensile_surface_stress_averaged_over_directions_N_per_m": 0.3, "outer_atoms_move_out_from_slab_middle_A": {"Au": -0.29}}, "structure": {"cell": {"a": 7.129}, "sites": [["Pr", "4a", 0, 0, 0], ["Au", "8c", 0.25, 0.25, 0.25], ["In", "4b", 0.5, 0.5, 0.5]], "relaxed_in": "r²SCAN", "starting_structure": "a measured one from the Crystallography Open Database", "slab": {"atoms": 16, "thickness_A": 14.3, "surface_cell": {"a": 5.04, "b": 5.04, "gamma": 90.0}}}, "ground_state": {"method": "r²SCAN", "program": "our DFT code", "energy_above_hull_meV_per_atom": 0, "magnetic_order_without_4f_moments": "none"}, "notes_on_the_results": {"notes": ["Another cut of this face gives 1.08 J/m², as the mean of its two sides."]}, "run_times": {"this_property": ["The learned potential PET-OMat, first guess at the structure, which DFT may not use (4 atoms): 8 s on 4 vCPUs (AMD EPYC).", "The learned potential PET-OMat, screening and relaxations of candidate slabs, 3 runs (at most 112 atoms): from 30 s (1 face) to 2.5 min (8 faces) on 16 vCPUs (AMD EPYC), summing to 3.7 min.", "Our DFT code, r²SCAN relaxation in a fixed cell, 5 runs (cell with vacuum): from 14 s (16 atoms, 64 k-points, 5 steps) to 57 s (32 atoms, 40 k-points, 5 steps) on 16 vCPUs (AMD EPYC), summing to 2.6 min.", "Our DFT code, r²SCAN single point, 5 runs: from 14 s (16 atoms, 121 k-points, cell with vacuum) to 49 s (32 atoms, 77 k-points, cell with vacuum) on 16 vCPUs (AMD EPYC), summing to 2.5 min.", "Our DFT code, r²SCAN single point, 4 runs: from 32 s (4 atoms, 1,936 k-points) to 79 s (4 atoms, 2,288 k-points) on 4 vCPUs (AMD EPYC), summing to 3.7 min.", "Together these used 2.6 vCPU-hours.", "These runs were for 5 cuts of its faces together."]}}